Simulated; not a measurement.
{"formula": "Cs2RbAu3", "space_group": "P4/mmm", "property": "electric field gradients and quadrupole couplings", "method": {"name": "r²SCAN", "program": "dft", "known_error": "These runs use's own PAW data, which differ from the ground state's."}, "notes": ["The gradients are for atoms at rest. Vzz is the tensor's principal value of largest size. A coupling is the size of eQVzz/h, for the isotope's tabulated quadrupole moment Q (Stone, IAEA, INDC(NDS)-0833, 2021). A site's number counts its element's sites in the structure's order.", "Spin–orbit coupling is left out, which can move the gradients at and beside Au. In our tests it moved some heavy elements' by next to nothing, and Bi's in Bi₂Se₃ by over half.", "The remaining notes are on the crystal's structure and ground state.", "In an intermetallic compound, boride, carbide or silicide of a transition metal, the gap in r²SCAN can be too wide as well as too narrow."], "values": {"sites": {"Cs": {"Vzz_1e21_V_per_m2": -0.95, "asymmetry": 0.0, "isotope": "133Cs", "quadrupole_coupling_size_MHz": 0.078, "highest_NQR_line_MHz": 0.017}, "Rb": {"Vzz_1e21_V_per_m2": 1.41, "asymmetry": 0.0, "isotope": "87Rb", "quadrupole_coupling_size_MHz": 4.56, "highest_NQR_line_MHz": 2.28}, "Au1": {"Vzz_1e21_V_per_m2": 1.05, "asymmetry": 0.0, "Vzz_axis": "along c", "isotope": "197Au", "quadrupole_coupling_size_MHz": 13.9, "highest_NQR_line_MHz": 6.94}, "Au2": {"Vzz_1e21_V_per_m2": -1.6, "asymmetry": 0.0, "Vzz_axis": "along c (towards a neighbouring Au)", "isotope": "197Au", "quadrupole_coupling_size_MHz": 21.2, "highest_NQR_line_MHz": 10.6}}}, "structure": {"cell": {"a": 4.218, "c": 12.606}, "sites": [["Cs", "2g", 0, 0, 0.3281], ["Rb", "1a", 0, 0, 0], ["Au", "1d", 0.5, 0.5, 0.5], ["Au", "2h", 0.5, 0.5, 0.1524]], "relaxed_in": "r²SCAN", "starting_structure": "a calculated one from the Alexandria database"}, "ground_state": {"method": "r²SCAN", "program": "dft", "energy_above_hull_meV_per_atom": 13, "magnetic_order": "none"}, "notes_on_the_results": {"notes": ["By Löwdin's projections in the DFT code, Au1's d orbitals hold 9.82 electrons, and dxy + dx²−y² − (dxz + dyz)/2 − dz² is 0.00, with z along the axis of Vzz; Au2's d orbitals hold 9.88 electrons, and dxy + dx²−y² − (dxz + dyz)/2 − dz² is 0.00, with z along the axis of Vzz. These counts move charge from anions to cations, so they compare only between sites with like neighbours, and to about 0.03 electron. A positive imbalance makes Vzz more positive, but uneven p orbitals, which aren't counted, often outweigh it.", "The gradient at Au1 and Au2 is less sure than the known error says. Those of linear gold(I) were 11 to 38% too small, and those of square-planar gold(III) up to 1.9 mm/s off, most of all where the measured one is near zero."]}, "run_times": {"this_property": ["r²SCAN single point with electric field gradients (6 atoms, 243 k-points): 8 s on 4 vCPUs (Intel Xeon).", "r²SCAN single point (6 atoms, 243 k-points): 8 s on 4 vCPUs (Intel Xeon).", "Together these used 64 vCPU-seconds."]}}